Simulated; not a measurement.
{"material": "NiAl(110) on ZrO₂(210) (polar orthorhombic hafnia structure)", "family": "metal films on oxides and halides", "design": {"metal": "NiAl(110)", "substrate": "o-ZrO2(210)"}, "interface": "NiAl(110) on ZrO₂(210) (polar orthorhombic hafnia structure)", "metal_structure": "caesium chloride", "model": "A clean film on a clean face, at 0 K. It is strained to a common cell with at least six of its atoms to a layer, and never to a smaller one or a multiple of that, even where the two lattices match, so it usually meets the face at many different sites. The work of adhesion is the work to part them, or twice the metal's surface energy if that is less. The contact angle follows from it by the Young–Dupré equation.", "method": "r²SCAN+rVV10 with PAW at 450 eV, in the DFT code. The learned potential PET-MAD searched for the face's reconstruction and the film's placing, and DFT relaxed the lowest that it found, with the ceramic's lower half held and the film's outer layers rigid. There is no dipole correction. Each material's crystal and surface energy, and an insulator's band edges, were calculated once beforehand, and aren't among this design's timed runs.", "check_against_measurements": {"summary": "The work of adhesion was compared with published wetting, mostly read at second hand (Harding 1970, Ogino 1973, Li 1992, Gladkikh 2015, and others). Nearly all is of liquid drops, whose works were divided by 0.78, the median ratio of the liquids' measured tensions to the calculated surface energies. On 46 pairs, changes were 0.73 J/m² off, against 0.84 for predicting none, but changes of substrate alone were no better than predicting none, and Fe, Co and Ni on silica came out about 1 J/m² too low. So the least change is supported only for a change of metal. A single contact angle, fitted to all pairs, does better, at 0.60. Pairs that reacted in the laboratory were left out, though some are allowed here, such as Ti on MgO. The angle was not scored, and the height and the barrier are unchecked. Three pairs that were found later, on Y₂O₃ and BaTiO₃, were missed by 0.4 to 0.6 J/m², and leave those figures nearly as they are. Only 16 of the listed crystals were compared, so the rest are unchecked, as are films of Sb, Bi and compounds.", "properties": {"work of adhesion": {"bar": "missed, with an error in a change of 0.73 J/m² where at most 0.45 was allowed, and 73% of signs right where 80% were needed", "least_change_taken_as_resolved": "0.8 J/m²"}}, "failed": {"a work of adhesion's change between two substrates": "an error in a change of 0.68 J/m², against a bar of 0.45 and 0.60 for predicting no change"}}, "warnings": ["The film is perfectly ordered, and none of its elements is let gather at a face. Its contact angle is only formal."], "work_of_adhesion_J_per_m2": 1.15, "work_to_part_J_per_m2": 1.15, "work_to_part_before_sides_relax_J_per_m2": 2.01, "work_to_part_by_PET_MAD_J_per_m2": 0.83, "given_back_as_sides_relax_J_per_m2": {"film": 0.31, "ceramic": 0.56}, "contact_angle_degrees": 115, "metal_surface_energy_J_per_m2": 2.0, "ceramic_surface_energy_mean_of_both_faces_J_per_m2": 1.75, "first_layer_above_highest_ceramic_atom_angstrom": 1.82, "first_layer_to_nearest_ceramic_atom": {"Al–O": {"least_angstrom": 1.82, "mean_angstrom": 2.69, "film_atoms": 10, "film_atoms_near_the_least": 4, "near_means_within_angstrom": 0.35}, "Al–Zr": {"least_angstrom": 2.86, "mean_angstrom": 3.37, "film_atoms": 10, "film_atoms_near_the_least": 4, "near_means_within_angstrom": 0.35}, "Ni–O": {"least_angstrom": 2.0, "mean_angstrom": 2.99, "film_atoms": 10, "film_atoms_near_the_least": 1, "near_means_within_angstrom": 0.35}, "Ni–Zr": {"least_angstrom": 2.56, "mean_angstrom": 3.29, "film_atoms": 10, "film_atoms_near_the_least": 2, "near_means_within_angstrom": 0.35}}, "in_the_top_angstrom_of_a_cell_of_the_bare_face": "4 O and 2 Zr", "area_angstrom2": 116.1, "film_principal_strains": [0.0474, -0.0402], "angle_as_laid_between_film_shortest_in_plane_bond_and_face_shortest_repeat_degrees": 0.0, "k_mesh": [5, 1, 1], "electron_barrier_with_HSE06_edges_eV": 1.82, "ceramic_HSE06_gap_on_its_mesh_eV": 5.52, "barrier_range_over_the_middle_atoms_eV": 0.6, "barrier_definition": "The bulk's HSE06 conduction edge, lined up on the electrostatic potential at the slab's middle atoms, less the slab's r²SCAN+rVV10 Fermi level. The range is the span of those atoms' line-ups. That span is between single sites of a thin, relaxed slab, and isn't the mean's error. In 173 test designs the innermost atoms alone moved the mean by at most about 0.25 eV.", "bulk_HSE06_and_r2SCAN_edges_seconds_on_16_CPUs": 137, "crystals": ["ZrO₂ is indexed in Pca21, with a = 5.271 Å, b = 5.061 Å, c = 5.084 Å, as DFT relaxed it. It started from the Materials Project's entry mp-556605, which PET-MAD relaxed first.", "NiAl is indexed in Pm-3m, with a = 2.857 Å, as DFT relaxed it. It started from the Crystallography Open Database's entry 9008802, which PET-MAD relaxed first."], "structure_relaxed_by_PET_MAD": {"cell_angstrom": [[0.0, 5.084, 0.0], [-22.826, 0.0, 0.0], [0.0, 0.0, 28.045]], "elements": ["O", "O", "Zr", "Zr", "Zr", "Zr", "O", "O", "O", "O", "O", "O", "O", "O", "O", "O", "O", "O", "Zr", "Zr", "Zr", "Zr", "O", "O", "O", "O", "Zr", "Zr", "Zr", "Zr", "O", "O", "O", "O", "O", "O", "O", "O", "O", "O", "O", "O", "Zr", "Zr", "Zr", "Zr", "O", "O", "O", "O", "Zr", "Zr", "Zr", "Zr", "O", "O", "O", "O", "O", "O", "O", "O", "O", "O", "O", "O", "Zr", "Zr", "Zr", "Zr", "O", "O", "O", "O", "Zr", "Zr", "Zr", "Zr", "O", "O", "O", "O", "O", "O", "O", "O", "O", "O", "O", "O", "Zr", "Zr", "Zr", "Zr", "O", "O", "Al", "Al", "Al", "Al", "Al", "Al", "Al", "Al", "Al", "Al", "Ni", "Ni", "Ni", "Ni", "Ni", "Ni", "Ni", "Ni", "Ni", "Ni", "Al", "Al", "Al", "Al", "Al", "Al", "Al", "Al", "Al", "Al", "Ni", "Ni", "Ni", "Ni", "Ni", "Ni", "Ni", "Ni", "Ni", "Ni", "Al", "Al", "Al", "Al", "Al", "Al", "Al", "Al", "Al", "Al", "Ni", "Ni", "Ni", "Ni", "Ni", "Ni", "Ni", "Ni", "Ni", "Ni", "Al", "Al", "Al", "Al", "Al", "Al", "Al", "Al", "Al", "Al", "Ni", "Ni", "Ni", "Ni", "Ni", "Ni", "Ni", "Ni", "Ni", "Ni"], "positions_angstrom": [[-1.14, 0.905, 5.537], [-12.553, 0.905, 5.537], [-11.19, 2.089, 6.309], [-22.603, 2.089, 6.309], [-5.427, 0.148, 6.143], [-16.84, 0.148, 6.143], [-6.975, 1.186, 5.5], [-18.388, 1.186, 5.5], [-3.834, 1.357, 6.306], [-15.247, 1.357, 6.306], [-3.708, 3.948, 6.546], [-15.121, 3.948, 6.546], [-9.582, 0.937, 6.485], [-20.995, 0.937, 6.485], [-9.53, 3.463, 6.622], [-20.943, 3.463, 6.622], [-6.193, 3.498, 6.89], [-17.606, 3.498, 6.89], [-7.883, 2.297, 6.917], [-19.296, 2.297, 6.917], [-2.206, 0.11, 7.046], [-13.618, 0.11, 7.046], [-0.918, 3.475, 7.254], [-12.331, 3.475, 7.254], [-5.745, 0.954, 7.963], [-17.158, 0.954, 7.963], [-4.341, 2.63, 7.973], [-15.754, 2.63, 7.973], [-9.827, 4.919, 8.22], [-21.24, 4.919, 8.22], [-0.275, 0.998, 8.043], [-11.688, 0.998, 8.043], [-8.247, 1.211, 8.626], [-19.659, 1.211, 8.626], [-8.144, 3.771, 8.846], [-19.556, 3.771, 8.846], [-2.832, 1.285, 8.72], [-14.245, 1.285, 8.72], [-2.765, 3.809, 9.026], [-14.178, 3.809, 9.026], [-10.61, 3.28, 9.332], [-22.022, 3.28, 9.332], [-1.084, 2.549, 9.271], [-12.496, 2.549, 9.271], [-6.64, 0.007, 9.559], [-18.053, 0.007, 9.559], [-5.507, 3.253, 9.575], [-16.92, 3.253, 9.575], [-10.083, 0.764, 10.305], [-21.504, 0.737, 10.329], [-8.924, 2.506, 10.353], [-20.312, 2.504, 10.361], [-3.019, -0.016, 10.619], [-14.405, 0.074, 10.595], [-4.882, 0.735, 10.595], [-16.314, 0.771, 10.586], [-1.38, 1.235, 10.882], [-12.764, 1.314, 10.907], [-1.238, 3.773, 11.179], [-12.669, 3.872, 11.178], [-7.364, 1.226, 11.094], [-18.796, 1.222, 11.069], [-7.259, 3.762, 11.284], [-18.719, 3.746, 11.286], [-3.754, 3.414, 11.94], [-15.174, 3.635, 11.898], [-5.638, 2.433, 11.644], [-17.025, 2.484, 11.632], [-11.156, 0.095, 11.93], [-22.501, -0.041, 11.886], [-9.76, 3.513, 11.98], [-21.296, 3.36, 12.009], [-3.09, 0.724, 12.725], [-14.621, 1.079, 12.672], [-1.874, 2.442, 12.69], [-13.352, 2.764, 12.843], [-7.572, 4.935, 12.908], [-18.986, 4.882, 12.956], [-9.323, 0.972, 12.986], [-20.745, 0.831, 13.072], [-5.848, 0.905, 13.228], [-17.437, 1.099, 13.226], [-5.916, 3.492, 13.418], [-17.269, 3.636, 13.366], [-0.344, 1.284, 13.251], [-11.832, 1.452, 13.31], [-0.449, 3.741, 13.803], [-11.719, 3.925, 13.591], [-8.434, 3.762, 14.375], [-19.829, 3.576, 14.29], [-10.171, 2.64, 13.833], [-21.516, 2.475, 13.978], [-4.348, 4.635, 13.793], [-15.835, 4.964, 13.718], [-2.787, 2.972, 14.558], [-14.368, 3.654, 14.489], [-8.041, 3.902, 16.147], [-5.777, 5.619, 16.428], [-10.282, 7.36, 16.679], [-14.737, 4.171, 16.259], [-12.537, 5.891, 16.419], [-17.144, 2.777, 16.354], [-21.798, 4.988, 16.474], [-19.439, 6.376, 16.463], [-24.063, 3.72, 15.502], [-26.288, 7.166, 16.106], [-8.044, 6.442, 16.565], [-5.73, 3.058, 16.513], [-10.299, 4.87, 16.592], [-14.892, 6.694, 16.488], [-12.442, 3.323, 16.532], [-17.073, 5.318, 16.434], [-21.838, 7.503, 16.542], [-19.507, 3.849, 16.267], [-24.043, 6.024, 16.513], [-26.366, 4.745, 16.454], [-9.142, 5.663, 18.524], [-6.847, 7.234, 18.47], [-11.425, 4.094, 18.528], [-15.998, 6.093, 18.488], [-13.706, 7.613, 18.432], [-18.291, 4.576, 18.398], [-22.869, 6.672, 18.525], [-20.551, 3.122, 18.452], [-25.126, 5.202, 18.471], [-27.392, 3.705, 18.457], [-6.874, 4.688, 18.461], [-27.41, 6.262, 18.517], [-9.093, 3.16, 18.51], [-13.714, 5.047, 18.454], [-11.451, 6.616, 18.591], [-15.972, 3.549, 18.437], [-20.566, 5.652, 18.516], [-18.266, 7.128, 18.483], [-22.859, 4.115, 18.498], [-25.131, 7.772, 18.307], [-8.0, 3.865, 20.525], [-5.717, 5.39, 20.525], [-10.282, 7.424, 20.525], [-14.848, 4.373, 20.525], [-12.565, 5.898, 20.525], [-17.13, 2.848, 20.525], [-21.695, 4.882, 20.525], [-19.413, 6.407, 20.525], [-23.978, 3.356, 20.525], [-26.26, 6.915, 20.525], [-8.0, 6.407, 20.525], [-5.717, 2.848, 20.525], [-10.282, 4.882, 20.525], [-14.848, 6.915, 20.525], [-12.565, 3.356, 20.525], [-17.13, 5.39, 20.525], [-21.695, 7.424, 20.525], [-19.413, 3.865, 20.525], [-23.978, 5.898, 20.525], [-26.26, 4.373, 20.525], [-9.141, 5.644, 22.545], [-6.858, 7.17, 22.545], [-11.424, 4.119, 22.545], [-15.989, 6.153, 22.545], [-13.706, 7.678, 22.545], [-18.271, 4.627, 22.545], [-22.836, 6.661, 22.545], [-20.554, 3.102, 22.545], [-25.119, 5.136, 22.545], [-27.402, 3.61, 22.545], [-6.858, 4.627, 22.545], [-27.402, 6.153, 22.545], [-9.141, 3.102, 22.545], [-13.706, 5.136, 22.545], [-11.424, 6.661, 22.545], [-15.989, 3.61, 22.545], [-20.554, 5.644, 22.545], [-18.271, 7.17, 22.545], [-22.836, 4.119, 22.545], [-25.119, 7.678, 22.545]]}, "structure_relaxed_by_DFT": {"cell_angstrom": [[0.0, 5.084, 0.0], [-22.826, 0.0, 0.0], [0.0, 0.0, 28.045]], "elements": ["O", "O", "Zr", "Zr", "Zr", "Zr", "O", "O", "O", "O", "O", "O", "O", "O", "O", "O", "O", "O", "Zr", "Zr", "Zr", "Zr", "O", "O", "O", "O", "Zr", "Zr", "Zr", "Zr", "O", "O", "O", "O", "O", "O", "O", "O", "O", "O", "O", "O", "Zr", "Zr", "Zr", "Zr", "O", "O", "O", "O", "Zr", "Zr", "Zr", "Zr", "O", "O", "O", "O", "O", "O", "O", "O", "O", "O", "O", "O", "Zr", "Zr", "Zr", "Zr", "O", "O", "O", "O", "Zr", "Zr", "Zr", "Zr", "O", "O", "O", "O", "O", "O", "O", "O", "O", "O", "O", "O", "Zr", "Zr", "Zr", "Zr", "O", "O", "Al", "Al", "Al", "Al", "Al", "Al", "Al", "Al", "Al", "Al", "Ni", "Ni", "Ni", "Ni", "Ni", "Ni", "Ni", "Ni", "Ni", "Ni", "Al", "Al", "Al", "Al", "Al", "Al", "Al", "Al", "Al", "Al", "Ni", "Ni", "Ni", "Ni", "Ni", "Ni", "Ni", "Ni", "Ni", "Ni", "Al", "Al", "Al", "Al", "Al", "Al", "Al", "Al", "Al", "Al", "Ni", "Ni", "Ni", "Ni", "Ni", "Ni", "Ni", "Ni", "Ni", "Ni", "Al", "Al", "Al", "Al", "Al", "Al", "Al", "Al", "Al", "Al", "Ni", "Ni", "Ni", "Ni", "Ni", "Ni", "Ni", "Ni", "Ni", "Ni"], "positions_angstrom": [[-1.14, 0.905, 5.537], [-12.553, 0.905, 5.537], [-11.19, 2.089, 6.309], [-22.603, 2.089, 6.309], [-5.427, 0.148, 6.143], [-16.84, 0.148, 6.143], [-6.975, 1.186, 5.5], [-18.388, 1.186, 5.5], [-3.834, 1.357, 6.306], [-15.247, 1.357, 6.306], [-3.708, 3.948, 6.546], [-15.121, 3.948, 6.546], [-9.582, 0.937, 6.485], [-20.995, 0.937, 6.485], [-9.53, 3.463, 6.622], [-20.943, 3.463, 6.622], [-6.193, 3.498, 6.89], [-17.606, 3.498, 6.89], [-7.883, 2.297, 6.917], [-19.296, 2.297, 6.917], [-2.206, 0.11, 7.046], [-13.618, 0.11, 7.046], [-0.918, 3.475, 7.254], [-12.331, 3.475, 7.254], [-5.745, 0.954, 7.963], [-17.158, 0.954, 7.963], [-4.341, 2.63, 7.973], [-15.754, 2.63, 7.973], [-9.827, 4.919, 8.22], [-21.24, 4.919, 8.22], [-0.275, 0.998, 8.043], [-11.688, 0.998, 8.043], [-8.247, 1.211, 8.626], [-19.659, 1.211, 8.626], [-8.144, 3.771, 8.846], [-19.556, 3.771, 8.846], [-2.832, 1.285, 8.72], [-14.245, 1.285, 8.72], [-2.765, 3.809, 9.026], [-14.178, 3.809, 9.026], [-10.61, 3.28, 9.332], [-22.022, 3.28, 9.332], [-1.084, 2.549, 9.271], [-12.496, 2.549, 9.271], [-6.64, 0.007, 9.559], [-18.053, 0.007, 9.559], [-5.507, 3.253, 9.575], [-16.92, 3.253, 9.575], [-10.09, 0.769, 10.27], [-21.507, 0.727, 10.314], [-8.926, 2.504, 10.366], [-20.314, 2.499, 10.37], [-3.016, -0.018, 10.634], [-14.405, 0.077, 10.604], [-4.88, 0.733, 10.573], [-16.321, 0.77, 10.566], [-1.379, 1.238, 10.872], [-12.758, 1.314, 10.89], [-1.235, 3.774, 11.171], [-12.664, 3.879, 11.152], [-7.36, 1.235, 11.075], [-18.798, 1.224, 11.062], [-7.248, 3.774, 11.278], [-18.72, 3.753, 11.287], [-3.75, 3.4, 11.924], [-15.17, 3.633, 11.862], [-5.641, 2.43, 11.65], [-17.022, 2.492, 11.64], [-11.158, 0.112, 11.922], [-22.5, -0.047, 11.892], [-9.734, 3.558, 11.959], [-21.311, 3.336, 11.987], [-3.092, 0.72, 12.704], [-14.633, 1.098, 12.638], [-1.875, 2.442, 12.696], [-13.364, 2.783, 12.834], [-7.582, 4.936, 12.91], [-18.981, 4.884, 12.97], [-9.316, 1.018, 12.928], [-20.762, 0.801, 13.064], [-5.838, 0.899, 13.195], [-17.435, 1.123, 13.218], [-5.924, 3.484, 13.416], [-17.257, 3.659, 13.36], [-0.362, 1.265, 13.25], [-11.834, 1.475, 13.291], [-0.453, 3.724, 13.8], [-11.724, 3.954, 13.55], [-8.46, 3.8, 14.372], [-19.823, 3.536, 14.232], [-10.182, 2.666, 13.81], [-21.525, 2.458, 13.977], [-4.342, 4.616, 13.783], [-15.838, 4.998, 13.727], [-2.811, 2.974, 14.543], [-14.379, 3.676, 14.44], [-8.035, 3.887, 16.141], [-5.771, 5.617, 16.402], [-10.262, 7.316, 16.635], [-14.697, 4.082, 16.228], [-12.52, 5.848, 16.394], [-17.126, 2.727, 16.32], [-21.781, 4.963, 16.452], [-19.416, 6.317, 16.438], [-24.052, 3.709, 15.526], [-26.282, 7.168, 16.104], [-8.026, 6.435, 16.536], [-5.727, 3.06, 16.486], [-10.292, 4.824, 16.581], [-14.873, 6.617, 16.48], [-12.405, 3.287, 16.537], [-17.023, 5.268, 16.408], [-21.845, 7.465, 16.521], [-19.506, 3.787, 16.192], [-24.026, 6.03, 16.474], [-26.364, 4.749, 16.428], [-9.124, 5.645, 18.482], [-6.838, 7.227, 18.434], [-11.404, 4.061, 18.504], [-15.986, 6.046, 18.464], [-13.693, 7.561, 18.397], [-18.277, 4.533, 18.345], [-22.868, 6.664, 18.493], [-20.531, 3.097, 18.398], [-25.122, 5.211, 18.426], [-27.38, 3.704, 18.42], [-6.856, 4.678, 18.422], [-27.395, 6.269, 18.47], [-9.072, 3.145, 18.46], [-13.706, 4.99, 18.398], [-11.436, 6.578, 18.552], [-15.956, 3.501, 18.386], [-20.566, 5.637, 18.483], [-18.243, 7.078, 18.444], [-22.856, 4.106, 18.467], [-25.111, 7.788, 18.232], [-7.993, 3.852, 20.478], [-5.711, 5.377, 20.478], [-10.276, 7.41, 20.478], [-14.841, 4.36, 20.478], [-12.558, 5.885, 20.478], [-17.124, 2.835, 20.478], [-21.689, 4.868, 20.478], [-19.406, 6.394, 20.478], [-23.971, 3.343, 20.478], [-26.254, 6.902, 20.478], [-7.993, 6.394, 20.478], [-5.711, 2.835, 20.478], [-10.276, 4.868, 20.478], [-14.841, 6.902, 20.478], [-12.558, 3.343, 20.478], [-17.124, 5.377, 20.478], [-21.689, 7.411, 20.478], [-19.406, 3.852, 20.478], [-23.971, 5.885, 20.478], [-26.254, 4.36, 20.478], [-9.134, 5.631, 22.499], [-6.852, 7.156, 22.499], [-11.417, 4.106, 22.499], [-15.982, 6.14, 22.499], [-13.7, 7.665, 22.499], [-18.265, 4.614, 22.499], [-22.83, 6.648, 22.499], [-20.547, 3.089, 22.499], [-25.112, 5.123, 22.499], [-27.395, 3.597, 22.499], [-6.852, 4.614, 22.499], [-27.395, 6.139, 22.499], [-9.134, 3.089, 22.499], [-13.7, 5.123, 22.499], [-11.417, 6.648, 22.499], [-15.982, 3.597, 22.499], [-20.547, 5.631, 22.499], [-18.265, 7.156, 22.499], [-22.83, 4.106, 22.499], [-25.112, 7.665, 22.499]]}, "run_times": ["search of a film's placings with PET-MAD (176 atoms): 149 s on 16 vCPUs (AMD EPYC).", "r²SCAN+rVV10 relaxation of a slab, 5 runs (80 to 176 atoms): 75 to 580 s each on 16 vCPUs (AMD EPYC).", "r²SCAN+rVV10 levels of a slab (176 atoms): 91 s on 16 vCPUs (AMD EPYC)."]}